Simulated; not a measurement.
{"formula": "ZrCo4As2", "space_group": "P4_2/mnm", "property": "magnetic ground state among collinear orders", "method": {"name": "r²SCAN", "program": "dft", "known_error": "On metals of V to Ni other than oxides and halides in our tests, it told rightly whether a magnet has a net moment or is an antiferromagnet in 82 of 96, made strong magnets' net moments 14% too large on average, and gave moments to 13 of 22 that have no magnetic order. Its competing phases and elements may have used any of our builds. Put on one zero, their energies agreed within 0.13 meV per atom in nine of ten, but about one magnetic run in fifty ended in another state."}, "notes": ["The moments are spins alone, and a site's is that within a sphere whose radius is about 0.4 of its atom's shortest bond.", "r²SCAN puts the magnetic metals Cr, Fe and Co too low in energy beside many of their compounds, so one that has been made can seem unstable, most of all where that element is among its competing phases.", "Plain r²SCAN's moments in the antiferromagnetic metals that we tested were about right where the measured ones are large, but 1 to 2 μB too high where those are about 2 μB or less. Plain r²SCAN also gives moments, small or large, to many metals that have no magnetic order."], "caution": "Some of these results are doubtful; see the notes after them.", "values": {"magnetic_order": "antiferromagnetic", "kind_of_order_is_decided_in_this_method": true, "net_moment_μB_per_formula_unit": 0.0, "site_moments_μB": {"Co": [1.58, -1.58, 1.53, -1.53]}, "list_of_orders": [{"order": "the ground state's order (spins opposed in none of the Co–Co pairs at 2.47 Å, none at 2.57 Å, half at 2.59 Å and half at 4.35 Å)", "energy_meV_per_magnetic_atom": -2.3}, {"order": "parallel spins", "energy_meV_per_magnetic_atom": 0}, {"order": "spins opposed in none of the Co–Co pairs at 2.47 Å, none at 2.57 Å, all at 2.59 Å and all at 4.35 Å", "energy_meV_per_magnetic_atom": 30}, {"order": "spins opposed in 1/4 of the Co–Co pairs at 2.47 Å, 1/4 at 2.57 Å, 1/4 at 2.59 Å and half at 4.35 Å", "energy_meV_per_magnetic_atom": 71}, {"order": "spins opposed in all of the Co–Co pairs at 2.47 Å, half at 2.57 Å, all at 2.59 Å and none at 4.35 Å (1.2 μB on Co)", "energy_meV_per_magnetic_atom": 126}]}, "structure": {"cell": {"a": 7.036, "c": 3.762}, "sites": [["Zr", "2a", 0, 0, 0], ["Co", "8i", 0.1495, 0.5891, 0], ["As", "4f", 0.2856, 0.2856, 0]], "relaxed_in": "r²SCAN", "starting_structure": "a calculated one, made by putting other elements into a structure from the Materials Project or the Crystallography Open Database and relaxing it with the learned potential PET-OMat"}, "ground_state": {"method": "r²SCAN", "program": "dft", "energy_above_hull_meV_per_atom": 41}, "notes_on_the_results": {"notes": ["By their coarse meshes of k-points, the list's energies can be several meV off.", "Spins are parallel out to 2.56 Å, and opposed in half of the Co–Co pairs at 2.60 Å and in none at 3.76 Å.", "This is the lowest state found from 19 collinear starts. The list's distances and energies, per Co, are from rougher runs with fewer k-points, on the structure relaxed from parallel spins. With the two compared states relaxed and with the full k-points, this state lies 9.4 meV per Co below parallel spins. The list leaves out further states, from +93 up.", "In its magnetic order, a distortion strains the crystal by up to 0.8% and shifts atoms by up to 0.02 Å, which is averaged out in the structure that is given."]}}